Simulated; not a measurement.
{"formula": "La5Co2Cu2", "space_group": "Ima2", "property": "relaxed structure and formation energy", "method": {"name": "r²SCAN", "program": "dft", "known_error": "On magnetic metals in our tests, it missed measured formation enthalpies by 0.08 eV per atom and volumes by 2% on average. Its competing phases and elements may have used any of our builds. Put on one zero, their energies agreed within 0.13 meV per atom in nine of ten, but about one magnetic run in fifty ended in another state."}, "notes": ["A learned potential took the relaxation's first steps, and DFT finished it. No distortion of lower symmetry was looked for, except any that an order of spins or orbitals brings, so the crystal may be unstable against one.", "The hull is built from a list of measured and predicted phases of these elements, in the same method. Most of those were relaxed by a learned potential and then loosely by DFT, which in a few left the potential's cell as it was.", "In our tests the cohesive energies of 22 transition metals missed by 0.4 eV per atom on average, and a compound carries its elements' errors in proportion.", "The states at the Fermi level are averaged over about 0.1 eV.", "A label such as La1 counts that element's sites, in the structure's order.", "The formation energy is relative to double hcp La, ferromagnetic fcc Co (lower in r²SCAN than its usual form) and fcc Cu.", "Our list of phases has no other structure of this formula, so none was compared.", "r²SCAN puts the magnetic metals Cr, Fe and Co too low in energy beside many of their compounds, so one that has been made can seem unstable, most of all where that element is among its competing phases. In our tests, the formation energies of CoSb, Co₂P, Zr₂Co, HfCo₂, FeGe, FeSi and Cr₃Si lay about 0.1 to 0.2 eV per atom above measured ones, but those of Pt's alloys with Cr or Fe (CrPt₃, FePt, FePt₃ and Fe₃Pt) lay about as far below."], "caution": "Some of these results are doubtful; see the notes after them.", "structure": {"cell": {"a": 17.453, "b": 7.379, "c": 7.006}, "sites": [["La", "4b", 0.25, 0.1127, 0], ["La", "8c", 0.0732, 0.1778, 0.2848], ["La", "8c", 0.1421, 0.7002, 0.2117], ["Co", "8c", 0.068, 0.523, 0.4541], ["Cu", "4a", 0, 0, 0.6324], ["Cu", "4b", 0.25, 0.5026, 0.9324]], "relaxed_in": "r²SCAN", "before_relaxation": {"source": "a calculated one from the Alexandria database", "space_group": "Ima2", "cell": {"a": 17.404, "b": 7.445, "c": 7.039}, "sites": [["La", "4b", 0.25, 0.1082, 0], ["La", "8c", 0.0735, 0.1773, 0.3099], ["La", "8c", 0.1427, 0.7076, 0.2132], ["Co", "8c", 0.0688, 0.5244, 0.4864], ["Cu", "4a", 0, 0, 0.6587], ["Cu", "4b", 0.25, 0.5032, 0.9387]]}}, "values": {"formation_energy_eV_per_atom": 0.011, "energy_above_hull_meV_per_atom": 118, "cohesive_energy_eV_per_atom": 4.09, "band_gap_eV": 0.0, "states_at_fermi_level_per_eV_per_atom": 0.81, "unenhanced_sommerfeld_coefficient_mJ_per_K2_per_mol_of_atoms": 1.91, "density_g_per_cm3": 6.92, "volume_Å3_per_atom": 25.06, "magnetic_order": "antiferromagnetic", "kind_of_order_is_decided_in_this_method": false, "net_moment_μB_per_formula_unit": 0.0, "dimensions_of_bonding": 3, "is_polar": true, "nearest_neighbours_Å": {"Co–Co": 2.4, "La–Co": 2.5, "Co–Cu": 2.55, "La–Cu": 2.9}, "neighbours": {"La1": "2 Cu at 2.92 and 3.15 Å, 2 Co at 3.35 Å and 8 La at 3.60 to 3.87 Å", "La2": "2 Co at 2.75 and 2.81 Å, 3 Cu (1 at 2.90, 1 at 3.05 and 1 at 3.52 Å) and 7 La at 3.66 to 3.90 Å [2 more Co at 3.51 to 3.57 Å]", "La3": "2 Co at 2.50 and 3.02 Å, 3 Cu (1 at 2.94, 1 at 3.08 and 1 at 3.28 Å) and 7 La at 3.58 to 3.90 Å", "Co": "1 Co at 2.40 Å, 5 La at 2.50 to 3.35 Å and 1 Cu at 2.55 Å", "Cu1": "2 Co at 2.55 Å (56° apart) and 6 La (2 at 2.90, 2 at 2.94 and 2 at 3.05 Å)", "Cu2": "8 La at 2.92 to 3.52 Å"}, "lowest_mixture_of_other_formulas": [{"formula": "LaCu", "space_group": "Pnma", "share_of_atoms": 0.444, "formation_energy_eV_per_atom": -0.162, "structure_is_from": "the Materials Project"}, {"formula": "LaCo", "space_group": "P6_3/mmc", "share_of_atoms": 0.37, "formation_energy_eV_per_atom": -0.07, "structure_is_from": "our own calculations"}, {"formula": "La4Co", "space_group": "I4_1/amd", "share_of_atoms": 0.185, "formation_energy_eV_per_atom": -0.05, "structure_is_from": "Alexandria"}], "energy_above_that_mixture_meV_per_atom": 118}, "notes_on_the_results": {"notes": ["The magnetic order is undecided, since the lowest states are too close to rank with confidence. DFT often gives a metal weak moments that the real one lacks, so this one's may not be real."]}, "run_times": {"relaxation_and_ground_state": ["The learned potential PET-OMat, first guess at the structure, which DFT may not use (18 atoms): 6 s on 4 vCPUs (AMD EPYC).", "r²SCAN single point, 2 runs (18 atoms, 24 k-points, spin-polarised): 1.9 min each on 4 vCPUs (Intel Xeon).", "r²SCAN single point, 12 runs: from 20 s (18 atoms, 120 k-points, light settings) to 6.7 min (18 atoms, 200 k-points, spin-polarised) on 16 vCPUs (Intel Xeon), summing to 36 min.", "r²SCAN relaxation, 4 runs (18 atoms, 96 k-points, spin-polarised): from 69 s (2 steps) to 6.5 min (11 steps) on 16 vCPUs, summing to 15 min.", "r²SCAN single point with band energies (18 atoms, 200 k-points, bands at 157 k-points, spin-polarised): 9.1 min on 16 vCPUs (Intel Xeon).", "Together these used 16 vCPU-hours."]}}